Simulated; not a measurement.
{"formula": "BaCaZr2O6", "space_group": "Imm2", "property": "band gap under pressure", "method": {"name": "r²SCAN, from cells of slightly less and more volume with the shape and atoms relaxed, at 0 K", "program": "dft", "known_error": "In our tests of r²SCAN on nine mostly stiff crystals without moments, the gap's dE/d ln V was on average 1.0 eV from the measured one and its dE/dP 7 meV per GPa, though a soft crystal's error per GPa can be many times that."}, "notes": ["The remaining notes are on the crystal's structure and ground state.", "The gap in r²SCAN is typically 20 to 30% too narrow, by our tests."], "caution": "Some of these results are doubtful; see the notes after them.", "structure": {"cell": {"a": 5.873, "b": 8.176, "c": 5.823}, "sites": [["Ba", "2a", 0, 0, 0], ["Ca", "2b", 0, 0.5, 0.0279], ["Zr", "4d", 0, 0.2506, 0.5037], ["O", "2a", 0, 0, 0.4438], ["O", "2b", 0, 0.5, 0.6095], ["O", "8e", 0.2332, 0.2955, 0.2328]], "relaxed_in": "r²SCAN", "starting_structure": "a calculated one from the Materials Project"}, "values": {"gap_slope_with_pressure_meV_per_GPa": 18.3, "gap_slope_with_log_volume_eV": -2.91, "least_direct_gap_slope_with_log_volume_eV": -1.9, "hydrostatic_bulk_modulus_GPa": 159}, "ground_state": {"method": "r²SCAN", "program": "dft", "energy_above_hull_meV_per_atom": 44, "band_gap_eV": 4.26, "magnetic_order": "none"}, "notes_on_the_results": {"notes": ["With 2% less and more volume (steps of 0.02 in ln V), and the shape and atoms relaxed, the pressure changes by +3.31 and −3.04 GPa, which is a bulk modulus of 159 GPa. Each 1% of volume changes a by 0.33%, b by 0.37% and c by 0.29%.", "The r²SCAN gap changes by +58 meV when squeezed and by −58 meV when stretched, so dE/d ln V is −2.91 eV and dE/dP is 18.3 meV per GPa.", "The least direct gap changes by +37 meV when squeezed and by −39 meV when stretched, so its dE/d ln V is −1.90 eV and its dE/dP is 12.0 meV per GPa.", "Its elastic constants didn't settle whether the structure is mechanically stable, and these results are for it with its symmetry kept.", "The remaining notes are on the crystal's structure and ground state.", "Learned potentials relaxed some other structures of this formula and put them higher, and DFT didn't calculate them, so one may still be lower."]}, "run_times": {"this_property": ["r²SCAN relaxation in a fixed cell, 6 runs (10 atoms, 300 k-points): from 12 s (3 steps) to 19 s (5 steps) on 16 vCPUs (AMD EPYC), summing to 84 s.", "r²SCAN single point with band energies, 3 runs (10 atoms, 4×4×4 k-mesh, bands at 55 k-points): 9 to 13 s each on 4 vCPUs (AMD EPYC), summing to 34 s.", "Together these used 25 vCPU-minutes."]}}